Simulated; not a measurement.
{"material": "amorphous SiO₂/largely crystalline HfO₂ with an oxide layer of 75% Ge and 25% Y", "family": "dipole layers between amorphous silica and largely crystalline hafnia", "design": {"dopant": "Ge", "codopant": "Y", "share": 25}, "added_cations_1e14_per_cm2": {"Ge": 5.44, "Y": 1.81}, "method": "Learned potentials made this structure. NEP89 quenched the two films, and PET-MAD relaxed them, and then, with every mass set to 25 u, melted the middle of the stack at 5000 K, held it at 3200 K for 4.5 ps, cooled it to 1400 K in 9 ps and then to 100 K, and relaxed it. r²SCAN at 500 eV (PAW, Γ point, dipole correction) then relaxed it for up to 12 steps, towards 0.12 eV/Å. Atoms tagged 0 stayed where the potentials put them, and those tagged 2 moved as one body. The undoped stacks' and crystalline oxides' values were calculated beforehand in the DFT code, with the same PAW files. A threshold shift is the vacuum step of a blank, which is the same stack with a layer of HfO₂, less this stack's.", "check_against_measurements": "This method missed its check: for six elements, differences between mean shifts were 0.32 V off, where 0.25 was allowed and predicting no change gives 0.44. That supports a large change's direction, and not its size. The other quantities are unchecked. No measured shift was compared for Ge. Measured with Y alone, in other stacks: −0.14 V for 0.1 nm of its oxide, and −0.22 V for 0.7 nm (Zheng et al., IEEE Transactions on Electron Devices, 2022).", "limits": "There is no silicon channel, gate metal or fixed charge, and the layer was put at the interface by hand. The potentials have no explicit long-range electrostatics. PET-MAD's energies favour large dipoles more than r²SCAN's do, so it probably exaggerates differences between layers. The slab's free faces can set its gap. The melt's height is fixed by an assumed volume for each oxide, which the added thickness mostly repeats.", "note": "This is one small glass. Its step scatters from glass to glass by 0.6 to 1.2 V, depending on the layer, so only the mean of many is a prediction. A state's shares are as the DFT code divides it among the atoms, and another division would give other shares.", "zero_of_the_shifts": "The blank only adds HfO₂ to HfO₂, which should shift nothing, yet its vacuum step lies 0.26 ± 0.05 V from that of the stack with no layer, for an unknown cause. So the zero of these shifts is unsure by about that much, and those from the blank were mostly more negative than the measured ones. This layer's mean shift is negative from the blank and positive from the stack with no layer, so the calculation doesn't show which way it moves a threshold.", "threshold_shift_of_all_cells_V": {"mean": -0.084, "standard_error": 0.071, "cells": 126, "mean_from_the_stack_with_no_layer": 0.177}, "r2SCAN": {"vacuum_step_hafnia_less_silica_eV": -1.389, "slab_gap_eV": 3.68, "highest_filled_state_shares": {"O": 0.94, "Si": 0.01, "Hf": 0.04, "Y": 0.01, "Ge": 0.01}, "lowest_empty_state_shares": {"O": 0.59, "Si": 0.02, "Hf": 0.08, "Y": 0.01, "Ge": 0.3}, "threshold_shift_V": -0.181, "largest_force_left_eV_per_angstrom": 0.081, "dopants": {"Ge": {"effective_coordination_number": 3.94, "oxygen_bond_angstrom": 1.758, "share_of_its_oxygens_on_Si": 0.28, "share_of_its_oxygens_on_Hf": 0.28}, "Y": {"effective_coordination_number": 4.54, "oxygen_bond_angstrom": 2.205, "share_of_its_oxygens_on_Si": 0.44, "share_of_its_oxygens_on_Hf": 0.33}}, "Si_O_Si_bridges": 43, "oxygens_on_one_Si": 10, "O_O_bonds": 0}, "structure_from_the_learned_potentials": {"cell_angstrom": [10.5, 10.5, 29.0], "elements": "O Si Si O O Si Si O O Si O O O O O O Si Si O O O O O Si O O O O O Si O O Si Si Si O O O O O Si O Si O O Si O Si O O O O O O Si Si Si O Si O Si O O O O O Si Si Si O O O O O O O Hf O O Hf Hf O Hf O Hf O O Hf O O O Hf O O Hf O Hf O O Hf O O O O Hf O O O Hf Hf O O O Hf O Hf O Hf O O O Hf O Hf O Hf O O O Hf O O Hf O O Hf O Hf O O O Hf O O Y Y Ge Ge O O O Ge O O O O O O O O Ge Ge O Ge O O O", "tags": "01110110100100100000110011110000010110001101001101000110001101001101100012212112121121211212222111121122221221122221211121122112121112212211212211111111111111111111111", "positions_angstrom": [[3.617, 1.126, 7.39], [0.351, 0.672, 11.554], [8.036, 0.707, 11.759], [8.027, 1.104, 10.192], [2.63, 7.328, 5.564], [7.234, 8.116, 11.726], [3.117, 0.957, 11.374], [6.095, 4.151, 5.8], [10.307, 5.623, 11.345], [1.507, 3.139, 6.186], [9.418, 0.23, 6.017], [1.938, 7.991, 10.111], [2.141, 4.634, 5.947], [0.182, 6.115, 6.009], [6.108, 3.154, 10.228], [10.441, 2.784, 5.854], [6.279, 2.517, 5.991], [1.749, 6.162, 6.34], [7.219, 9.412, 6.869], [8.988, 1.961, 7.94], [0.574, 9.566, 11.707], [9.51, 1.063, 12.37], [2.459, 2.173, 5.29], [8.832, 9.543, 6.97], [8.227, 4.703, 10.214], [2.245, 7.867, 12.9], [7.755, 9.637, 11.808], [0.017, 6.584, 13.978], [9.32, 8.074, 6.574], [2.61, 7.685, 8.659], [4.846, 8.746, 6.33], [6.202, 2.205, 7.59], [6.778, 5.261, 6.791], [5.547, 1.118, 13.391], [9.443, 6.507, 6.945], [0.108, 1.09, 9.995], [5.344, 2.273, 14.489], [1.699, 2.822, 7.781], [9.465, 6.393, 8.577], [7.808, 2.2, 5.539], [1.975, 8.748, 11.552], [5.793, 5.77, 10.384], [3.26, 8.761, 6.107], [8.271, 7.277, 10.802], [5.09, 1.649, 5.274], [9.194, 1.832, 6.315], [3.085, 1.586, 9.889], [5.516, 6.156, 15.792], [9.324, 9.931, 8.468], [5.669, 8.073, 11.235], [3.969, 6.852, 8.973], [2.619, 8.9, 7.584], [6.53, 4.688, 8.291], [2.282, 1.347, 15.092], [6.746, 4.53, 10.869], [3.077, 2.262, 8.417], [6.088, 8.315, 7.236], [6.265, 6.781, 6.746], [9.146, 6.02, 10.202], [1.699, 1.414, 12.054], [3.602, 1.123, 5.759], [6.842, 4.457, 12.436], [8.343, 5.433, 6.446], [1.749, 6.509, 7.947], [5.637, 10.086, 13.922], [1.613, 4.3, 13.366], [5.746, 3.326, 8.668], [9.24, 0.913, 9.137], [5.32, 7.216, 9.871], [5.972, 8.356, 8.869], [3.092, 10.142, 5.256], [4.138, 3.494, 8.517], [3.988, 8.289, 17.967], [0.217, 8.04, 21.72], [0.265, 9.791, 23.675], [7.905, 9.236, 15.468], [1.631, 9.789, 22.2], [5.028, 5.04, 14.728], [4.096, 9.748, 20.008], [6.88, 2.782, 22.218], [0.077, 8.027, 19.568], [5.469, 1.037, 21.73], [7.773, 2.578, 18.288], [1.33, 2.713, 19.963], [9.472, 4.533, 23.31], [9.334, 6.393, 19.383], [8.324, 9.787, 23.74], [0.194, 4.713, 19.507], [9.565, 5.14, 17.296], [7.991, 4.532, 21.932], [6.626, 6.315, 20.044], [6.88, 6.283, 22.218], [3.067, 9.787, 23.734], [8.326, 6.286, 23.74], [1.631, 2.788, 22.197], [6.546, 0.917, 18.107], [5.262, 7.978, 19.578], [1.789, 4.758, 18.284], [0.527, 3.017, 16.35], [6.883, 9.784, 22.214], [9.391, 3.044, 19.429], [3.761, 0.966, 18.154], [5.51, 2.782, 23.691], [5.464, 4.532, 21.732], [1.63, 6.289, 22.2], [2.746, 8.04, 21.916], [6.614, 2.66, 20.078], [7.995, 8.034, 21.927], [9.47, 8.035, 23.31], [5.333, 4.672, 19.657], [6.859, 4.456, 18.296], [5.466, 8.028, 21.731], [8.325, 2.782, 23.744], [9.472, 1.036, 23.309], [5.511, 6.281, 23.691], [2.871, 6.483, 17.686], [0.215, 4.538, 21.718], [5.193, 1.049, 19.632], [1.506, 8.052, 18.137], [1.265, 0.93, 17.819], [0.267, 2.788, 23.676], [2.744, 9.757, 18.526], [4.143, 3.024, 19.522], [4.213, 4.536, 23.312], [5.51, 9.785, 23.681], [2.656, 2.764, 18.181], [9.878, 0.492, 15.663], [2.748, 1.037, 21.914], [9.045, 0.952, 18.15], [4.213, 8.036, 23.312], [4.051, 6.235, 19.607], [9.327, 9.693, 19.897], [10.462, 1.089, 19.586], [2.744, 4.541, 21.916], [0.266, 6.286, 23.676], [7.867, 9.793, 18.501], [0.219, 1.042, 21.718], [4.215, 1.035, 23.311], [1.345, 9.902, 20.024], [0.676, 8.832, 15.181], [7.997, 1.035, 21.924], [7.799, 6.2, 18.009], [3.068, 2.788, 23.727], [3.068, 6.29, 23.731], [3.27, 3.345, 14.583], [6.902, 3.915, 14.42], [9.632, 9.255, 15.876], [6.537, 8.684, 14.497], [6.828, 8.018, 18.159], [8.123, 3.036, 16.271], [5.365, 7.729, 15.339], [0.873, 1.291, 16.02], [4.335, 1.421, 12.323], [2.407, 6.668, 15.701], [4.782, 5.92, 17.217], [6.588, 9.778, 20.086], [9.362, 4.25, 14.211], [3.167, 9.842, 11.345], [9.398, 8.607, 17.516], [3.424, 3.535, 16.643], [9.603, 3.971, 15.979], [0.128, 5.092, 13.057], [7.23, 7.633, 13.28], [1.466, 7.431, 14.448], [7.141, 5.89, 16.017], [6.974, 1.496, 12.676], [1.234, 6.374, 20.173]]}, "structure_after_r2SCAN": {"cell_angstrom": [10.5, 10.5, 29.0], "elements": "O Si Si O O Si Si O O Si O O O O O O Si Si O O O O O Si O O O O O Si O O Si Si Si O O O O O Si O Si O O Si O Si O O O O O O Si Si Si O Si O Si O O O O O Si Si Si O O O O O O O Hf O O Hf Hf O Hf O Hf O O Hf O O O Hf O O Hf O Hf O O Hf O O O O Hf O O O Hf Hf O O O Hf O Hf O Hf O O O Hf O Hf O Hf O O O Hf O O Hf O O Hf O Hf O O O Hf O O Y Y Ge Ge O O O Ge O O O O O O O O Ge Ge O Ge O O O", "tags": "01110110100100100000110011110000010110001101001101000110001101001101100012212112121121211212222111121122221221122221211121122112121112212211212211111111111111111111111", "positions_angstrom": [[3.617, 1.126, 7.39], [0.258, 0.76, 11.531], [7.919, 0.772, 11.701], [7.951, 1.092, 10.122], [2.63, 7.328, 5.564], [7.09, 8.192, 11.725], [3.012, 1.13, 11.41], [6.095, 4.151, 5.8], [10.284, 5.917, 11.276], [1.507, 3.139, 6.186], [9.418, 0.23, 6.017], [2.005, 8.101, 10.104], [2.141, 4.634, 5.947], [0.182, 6.115, 6.009], [6.124, 3.178, 10.22], [10.441, 2.784, 5.854], [6.279, 2.517, 5.991], [1.749, 6.162, 6.34], [7.219, 9.412, 6.869], [8.988, 1.961, 7.94], [0.542, 9.664, 11.627], [9.393, 1.088, 12.33], [2.459, 2.173, 5.29], [8.832, 9.543, 6.97], [8.249, 4.762, 10.241], [2.195, 8.034, 12.866], [7.601, 9.712, 11.802], [-0.099, 6.921, 13.939], [9.32, 8.074, 6.574], [2.61, 7.685, 8.659], [4.846, 8.746, 6.33], [6.202, 2.205, 7.59], [6.778, 5.261, 6.791], [5.454, 1.456, 13.318], [9.443, 6.507, 6.945], [0.048, 1.172, 9.975], [5.332, 2.656, 14.381], [1.699, 2.822, 7.781], [9.465, 6.393, 8.577], [7.808, 2.2, 5.539], [1.975, 8.902, 11.514], [5.794, 5.802, 10.334], [3.26, 8.761, 6.107], [8.124, 7.344, 10.795], [5.09, 1.649, 5.274], [9.194, 1.832, 6.315], [3.018, 1.64, 9.891], [5.203, 6.619, 15.704], [9.324, 9.931, 8.468], [5.531, 8.104, 11.224], [3.969, 6.852, 8.973], [2.619, 8.9, 7.584], [6.53, 4.688, 8.291], [2.039, 1.812, 14.872], [6.742, 4.575, 10.821], [3.077, 2.262, 8.417], [6.088, 8.315, 7.236], [6.265, 6.781, 6.746], [9.079, 6.139, 10.178], [1.568, 1.552, 12.039], [3.602, 1.123, 5.759], [6.769, 4.554, 12.382], [8.343, 5.433, 6.446], [1.749, 6.509, 7.947], [5.391, 10.417, 13.825], [1.506, 4.632, 13.228], [5.746, 3.326, 8.668], [9.203, 0.912, 9.124], [5.293, 7.237, 9.857], [5.972, 8.356, 8.869], [3.092, 10.142, 5.256], [4.138, 3.494, 8.517], [3.754, 8.963, 17.699], [-0.052, 8.777, 21.382], [-0.003, 10.528, 23.337], [7.695, 9.739, 15.186], [1.363, 10.527, 21.862], [4.8, 5.503, 14.61], [3.853, 10.485, 19.71], [6.612, 3.52, 21.881], [-0.186, 8.76, 19.243], [5.2, 1.775, 21.392], [7.552, 3.282, 18.085], [1.09, 3.398, 19.644], [9.203, 5.271, 22.973], [9.112, 7.09, 19.153], [8.055, 10.524, 23.402], [-0.047, 5.398, 19.184], [9.41, 5.796, 17.088], [7.723, 5.27, 21.594], [6.384, 7.055, 19.699], [6.612, 7.021, 21.88], [2.798, 10.525, 23.396], [8.057, 7.024, 23.402], [1.362, 3.526, 21.859], [6.311, 1.641, 17.796], [5.032, 8.73, 19.275], [1.581, 5.377, 18.004], [0.323, 3.56, 16.223], [6.615, 10.522, 21.876], [9.158, 3.737, 19.209], [3.528, 1.647, 17.821], [5.242, 3.52, 23.353], [5.196, 5.27, 21.394], [1.361, 7.027, 21.862], [2.478, 8.777, 21.578], [6.333, 3.369, 19.779], [7.726, 8.772, 21.589], [9.202, 8.773, 22.972], [5.047, 5.418, 19.267], [6.71, 5.16, 18.088], [5.197, 8.766, 21.394], [8.056, 3.52, 23.406], [9.204, 1.774, 22.971], [5.242, 7.018, 23.353], [2.552, 7.192, 17.682], [-0.054, 5.275, 21.381], [4.935, 1.789, 19.293], [1.242, 8.813, 17.814], [1.023, 1.515, 17.549], [-0.001, 3.526, 23.338], [2.521, 10.46, 18.227], [3.902, 3.746, 19.142], [3.945, 5.274, 22.974], [5.241, 10.522, 23.343], [2.385, 3.416, 17.822], [9.64, 1.013, 15.417], [2.48, 1.774, 21.576], [8.82, 1.661, 17.868], [3.945, 8.773, 22.974], [3.795, 7.016, 19.458], [9.064, 10.397, 19.586], [10.234, 1.782, 19.287], [2.476, 5.279, 21.578], [-0.002, 7.024, 23.339], [7.623, 10.514, 18.18], [-0.049, 1.78, 21.38], [3.946, 1.773, 22.973], [1.101, 10.6, 19.721], [0.434, 9.322, 14.877], [7.728, 1.773, 21.586], [7.582, 6.936, 17.799], [2.799, 3.525, 23.389], [2.799, 7.027, 23.394], [3.185, 3.682, 14.27], [6.706, 4.442, 14.401], [9.415, 9.771, 15.597], [6.296, 9.017, 14.376], [6.583, 8.744, 17.842], [7.974, 3.682, 16.108], [5.041, 8.183, 15.234], [0.618, 1.843, 15.775], [4.152, 1.783, 12.347], [2.228, 7.217, 15.674], [4.508, 6.389, 17.175], [6.344, 10.514, 19.752], [9.228, 4.679, 14.041], [3.149, 10.024, 11.424], [9.15, 9.197, 17.266], [3.19, 4.069, 16.276], [9.464, 4.585, 15.811], [0.042, 5.456, 12.976], [7.008, 7.801, 13.304], [1.3, 7.855, 14.378], [6.856, 6.47, 15.878], [6.848, 1.634, 12.51], [1.064, 7.107, 19.759]]}, "run_times": ["melt and quench of 2 cells with the learned potential PET-MAD, 64 runs (167 atoms): 2,322 to 6,673 s each on 4 vCPUs (AMD EPYC, Intel Xeon).", "r²SCAN relaxation, 127 runs (167 atoms): 107 to 737 s each on 16 vCPUs (AMD EPYC, Intel Xeon).", "HSE06 single point, 4 runs (167 atoms): 471 to 529 s each on 16 vCPUs (AMD EPYC)."]}